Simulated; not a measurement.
{"material": "amorphous La₀.₉B₀.₁O₁.₅ on 4H-SiC", "family": "amorphous insulators on GaN and silicon carbide", "design": {"channel": "4H-SiC", "host": "La", "guest": "B", "share": 0.1, "nitrogen": 0}, "what": "one periodic stack of amorphous La₀.₉B₀.₁O₁.₅ and 4H-SiC(0001), with two interfaces", "formula": "La31B3C120H24O63Si120", "method": "Quenched from the melt with the learned potential PET-MAD, and partly relaxed in r²SCAN with the channel's inner planes held. The barriers use this stack's line-up, HSE06 edges for the channel, and dielectric-dependent PBE0 edges for the vibrating glass. The channel is two mirrored halves, whose backs are capped with hydrogen and face each other across a gap.", "check_against_measurements": {"summary": "Barriers for holes were compared with 18 photoemission values from three groups, mostly of simple oxides on GaN. A change of insulator within one group's values was 0.63 eV off, against 1.03 eV for predicting no change, but among the metal oxides alone it was hardly better than predicting no change. Barriers for electrons failed the same check (1.6 eV off, no better than no change), and oxynitrides, the interface's own dipole and the other properties are unchecked.", "properties": {"barrier for holes": {"bar": "missed, with an error in a change of 0.63 eV, where 0.5 was allowed and predicting no change gives 1.03", "least_change_taken_as_resolved": "0.65 eV"}}, "failed": {"barrier for electrons": "an error in a change of 1.63 eV, against a bar of 0.50 and 1.60 for predicting no change"}}, "known_limit": "Against 12 measured cases on GaN and SiC, ten of this method's conduction edges were within about 0.8 eV, as often high as low. MgO's was about 3 eV too low, and that of an oxide of Al and Ti 1.5 eV too high. So a change in the barrier for electrons between insulators was no better than predicting none.", "caveats": ["By our own rule, a cell is partly crystallised if its cations' strongest Bragg peak is over half a perfect crystal's. Glassy ones have 0.15 to 0.4 of it, and some lie between.", "The hybrid's gaps of these glasses can miss those of real films by about 2 eV either way. Silica's is 9.9 eV against a measured 8.9 (Afanas'ev and Stesmans, 2000), and MgO's barriers on GaN are 2.3 eV for holes and 0.1 for electrons, against a measured 1.2 and 2.8 (Supardan and colleagues, 2019)."], "quench_ps": 13.8, "partly_crystallised": false, "strongest_bragg_peak_of_the_cations": 0.383, "barriers_ev": {"electrons": -0.155, "holes": 2.159}, "r2scan_gap_at_one_k_point_ev": 1.256, "largest_force_left_ev_angstrom": 0.287, "structure_from_learned_potential": {"lattice_angstrom": [[9.228, 5.328, 0.0], [-9.228, 5.328, 0.0], [0.0, 0.0, 46.264]], "sites_fractional": [["Si", 0.9998, 0.5012, 0.5944], ["Si", 0.1697, 0.8349, 0.5938], ["Si", 0.9997, 0.9959, 0.5925], ["Si", 0.1694, 0.3332, 0.5909], ["Si", 0.3317, 0.6672, 0.5929], ["Si", 0.3333, 0.1715, 0.5934], ["Si", 0.4963, 0.4987, 0.5898], ["Si", 0.6649, 0.835, 0.5945], ["Si", 0.5029, 0.0063, 0.5927], ["Si", 0.6669, 0.3337, 0.5898], ["Si", 0.8271, 0.6642, 0.592], ["Si", 0.8337, 0.1683, 0.5925], ["C", 0.1652, 0.6669, 0.5793], ["C", 0.3337, 0.0043, 0.5798], ["C", 0.1659, 0.165, 0.5784], ["C", 0.3319, 0.5016, 0.5773], ["C", 0.4993, 0.8357, 0.5795], ["C", 0.4998, 0.3329, 0.5778], ["C", 0.663, 0.6678, 0.5786], ["C", 0.8329, 0.9998, 0.5794], ["C", 0.6687, 0.1683, 0.5778], ["C", 0.8345, 0.5008, 0.5787], ["C", 0.9994, 0.8297, 0.579], ["C", 0.0018, 0.3355, 0.5795], ["Si", 0.1661, 0.6666, 0.5385], ["Si", 0.333, 0.0007, 0.5386], ["Si", 0.1664, 0.1659, 0.5379], ["Si", 0.3329, 0.5007, 0.5374], ["Si", 0.5, 0.8337, 0.5386], ["Si", 0.5, 0.3327, 0.5374], ["Si", 0.6661, 0.6676, 0.538], ["Si", 0.8329, 0.9997, 0.5385], ["Si", 0.667, 0.1669, 0.5375], ["Si", 0.8338, 0.5001, 0.5379], ["Si", 0.0001, 0.8325, 0.5383], ["Si", 0.0005, 0.334, 0.5383], ["C", 0.1667, 0.5, 0.5244], ["C", 0.3333, 0.8333, 0.5244], ["C", 0.1667, 1.0, 0.5244], ["C", 0.3333, 0.3333, 0.5244], ["C", 0.5, 0.6667, 0.5244], ["C", 0.5, 0.1667, 0.5244], ["C", 0.6667, 0.5, 0.5244], ["C", 0.8333, 0.8333, 0.5244], ["C", 0.6667, 1.0, 0.5244], ["C", 0.8333, 0.3333, 0.5244], ["C", 0.0, 0.6667, 0.5244], ["C", 0.0, 0.1667, 0.5244], ["Si", 0.1667, 0.5, 0.4835], ["Si", 0.3333, 0.8333, 0.4835], ["Si", 0.1667, 1.0, 0.4835], ["Si", 0.3333, 0.3333, 0.4835], ["Si", 0.5, 0.6667, 0.4835], ["Si", 0.5, 0.1667, 0.4835], ["Si", 0.6667, 0.5, 0.4835], ["Si", 0.8333, 0.8333, 0.4835], ["Si", 0.6667, 1.0, 0.4835], ["Si", 0.8333, 0.3333, 0.4835], ["Si", 0.0, 0.6667, 0.4835], ["Si", 0.0, 0.1667, 0.4835], ["C", 0.1667, 0.6667, 0.4699], ["C", 0.3333, 0.0, 0.4699], ["C", 0.1667, 0.1667, 0.4699], ["C", 0.3333, 0.5, 0.4699], ["C", 0.5, 0.8333, 0.4699], ["C", 0.5, 0.3333, 0.4699], ["C", 0.6667, 0.6667, 0.4699], ["C", 0.8333, 0.0, 0.4699], ["C", 0.6667, 0.1667, 0.4699], ["C", 0.8333, 0.5, 0.4699], ["C", 0.0, 0.8333, 0.4699], ["C", 0.0, 0.3333, 0.4699], ["Si", 0.1667, 0.6667, 0.4291], ["Si", 0.3333, 0.0, 0.4291], ["Si", 0.1667, 0.1667, 0.4291], ["Si", 0.3333, 0.5, 0.4291], ["Si", 0.5, 0.8333, 0.4291], ["Si", 0.5, 0.3333, 0.4291], ["Si", 0.6667, 0.6667, 0.4291], ["Si", 0.8333, 0.0, 0.4291], ["Si", 0.6667, 0.1667, 0.4291], ["Si", 0.8333, 0.5, 0.4291], ["Si", 0.0, 0.8333, 0.4291], ["Si", 0.0, 0.3333, 0.4291], ["C", 1.0, 0.5, 0.4156], ["C", 0.1667, 0.8333, 0.4156], ["C", 0.0, 0.0, 0.4156], ["C", 0.1667, 0.3333, 0.4156], ["C", 0.3333, 0.6667, 0.4156], ["C", 0.3333, 0.1667, 0.4156], ["C", 0.5, 0.5, 0.4156], ["C", 0.6667, 0.8333, 0.4156], ["C", 0.5, 1.0, 0.4156], ["C", 0.6667, 0.3333, 0.4156], ["C", 0.8333, 0.6667, 0.4156], ["C", 0.8333, 0.1667, 0.4156], ["Si", 1.0, 0.5, 0.3747], ["Si", 0.1667, 0.8333, 0.3747], ["Si", 0.0, 0.0, 0.3747], ["Si", 0.1667, 0.3333, 0.3747], ["Si", 0.3333, 0.6667, 0.3747], ["Si", 0.3333, 0.1667, 0.3747], ["Si", 0.5, 0.5, 0.3747], ["Si", 0.6667, 0.8333, 0.3747], ["Si", 0.5, 1.0, 0.3747], ["Si", 0.6667, 0.3333, 0.3747], ["Si", 0.8333, 0.6667, 0.3747], ["Si", 0.8333, 0.1667, 0.3747], ["C", 0.1667, 0.6667, 0.361], ["C", 0.3333, 0.0, 0.361], ["C", 0.1667, 0.1667, 0.361], ["C", 0.3333, 0.5, 0.361], ["C", 0.5, 0.8333, 0.361], ["C", 0.5, 0.3333, 0.361], ["C", 0.6667, 0.6667, 0.361], ["C", 0.8333, 0.0, 0.361], ["C", 0.6667, 0.1667, 0.361], ["C", 0.8333, 0.5, 0.361], ["C", 0.0, 0.8333, 0.361], ["C", 0.0, 0.3333, 0.361], ["H", 0.1667, 0.6667, 0.3379], ["H", 0.3333, 0.0, 0.3379], ["H", 0.1667, 0.1667, 0.3379], ["H", 0.3333, 0.5, 0.3379], ["H", 0.5, 0.8333, 0.3379], ["H", 0.5, 0.3333, 0.3379], ["H", 0.6667, 0.6667, 0.3379], ["H", 0.8333, 0.0, 0.3379], ["H", 0.6667, 0.1667, 0.3379], ["H", 0.8333, 0.5, 0.3379], ["H", 0.0, 0.8333, 0.3379], ["H", 0.0, 0.3333, 0.3379], ["Si", 0.0015, 0.4998, 0.9996], ["Si", 0.1683, 0.8366, 0.9977], ["Si", 0.0022, 0.9997, 0.9997], ["Si", 0.1548, 0.3225, 0.0011], ["Si", 0.3299, 0.6644, 0.9981], ["Si", 0.3397, 0.172, 0.0001], ["Si", 0.4927, 0.4982, 0.9999], ["Si", 0.6676, 0.8356, 0.9976], ["Si", 0.4988, 0.003, 0.9995], ["Si", 0.6685, 0.3468, 0.0019], ["Si", 0.8394, 0.6696, 0.9997], ["Si", 0.827, 0.174, 0.0001], ["C", 0.1677, 0.6697, 0.0123], ["C", 0.3329, 0.001, 0.0129], ["C", 0.1682, 0.1643, 0.0139], ["C", 0.3257, 0.4968, 0.0129], ["C", 0.4996, 0.8333, 0.0117], ["C", 0.4991, 0.3382, 0.0148], ["C", 0.6665, 0.6674, 0.0116], ["C", 0.8332, 0.0039, 0.0117], ["C", 0.6617, 0.1713, 0.0138], ["C", 0.8392, 0.5056, 0.0144], ["C", 0.0026, 0.8352, 0.0133], ["C", 0.9958, 0.3331, 0.0144], ["Si", 0.167, 0.6675, 0.0537], ["Si", 0.3329, 0.9998, 0.0541], ["Si", 0.1671, 0.166, 0.0546], ["Si", 0.3318, 0.4995, 0.0541], ["Si", 0.4999, 0.8331, 0.0536], ["Si", 0.4995, 0.3341, 0.055], ["Si", 0.6667, 0.6669, 0.0536], ["Si", 0.8331, 0.0005, 0.0537], ["Si", 0.6656, 0.1673, 0.0545], ["Si", 0.8349, 0.5013, 0.0547], ["Si", 0.0009, 0.8336, 0.0542], ["Si", 0.9991, 0.3334, 0.0548], ["C", 0.1667, 0.5, 0.0679], ["C", 0.3333, 0.8333, 0.0679], ["C", 0.1667, 1.0, 0.0679], ["C", 0.3333, 0.3333, 0.0679], ["C", 0.5, 0.6667, 0.0679], ["C", 0.5, 0.1667, 0.0679], ["C", 0.6667, 0.5, 0.0679], ["C", 0.8333, 0.8333, 0.0679], ["C", 0.6667, 1.0, 0.0679], ["C", 0.8333, 0.3333, 0.0679], ["C", 0.0, 0.6667, 0.0679], ["C", 0.0, 0.1667, 0.0679], ["Si", 0.1667, 0.5, 0.1088], ["Si", 0.3333, 0.8333, 0.1088], ["Si", 0.1667, 1.0, 0.1088], ["Si", 0.3333, 0.3333, 0.1088], ["Si", 0.5, 0.6667, 0.1088], ["Si", 0.5, 0.1667, 0.1088], ["Si", 0.6667, 0.5, 0.1088], ["Si", 0.8333, 0.8333, 0.1088], ["Si", 0.6667, 1.0, 0.1088], ["Si", 0.8333, 0.3333, 0.1088], ["Si", 0.0, 0.6667, 0.1088], ["Si", 0.0, 0.1667, 0.1088], ["C", 0.1667, 0.6667, 0.1225], ["C", 0.3333, 0.0, 0.1225], ["C", 0.1667, 0.1667, 0.1225], ["C", 0.3333, 0.5, 0.1225], ["C", 0.5, 0.8333, 0.1225], ["C", 0.5, 0.3333, 0.1225], ["C", 0.6667, 0.6667, 0.1225], ["C", 0.8333, 0.0, 0.1225], ["C", 0.6667, 0.1667, 0.1225], ["C", 0.8333, 0.5, 0.1225], ["C", 0.0, 0.8333, 0.1225], ["C", 0.0, 0.3333, 0.1225], ["Si", 0.1667, 0.6667, 0.1633], ["Si", 0.3333, 0.0, 0.1633], ["Si", 0.1667, 0.1667, 0.1633], ["Si", 0.3333, 0.5, 0.1633], ["Si", 0.5, 0.8333, 0.1633], ["Si", 0.5, 0.3333, 0.1633], ["Si", 0.6667, 0.6667, 0.1633], ["Si", 0.8333, 0.0, 0.1633], ["Si", 0.6667, 0.1667, 0.1633], ["Si", 0.8333, 0.5, 0.1633], ["Si", 0.0, 0.8333, 0.1633], ["Si", 0.0, 0.3333, 0.1633], ["C", 1.0, 0.5, 0.1768], ["C", 0.1667, 0.8333, 0.1768], ["C", 0.0, 0.0, 0.1768], ["C", 0.1667, 0.3333, 0.1768], ["C", 0.3333, 0.6667, 0.1768], ["C", 0.3333, 0.1667, 0.1768], ["C", 0.5, 0.5, 0.1768], ["C", 0.6667, 0.8333, 0.1768], ["C", 0.5, 1.0, 0.1768], ["C", 0.6667, 0.3333, 0.1768], ["C", 0.8333, 0.6667, 0.1768], ["C", 0.8333, 0.1667, 0.1768], ["Si", 1.0, 0.5, 0.2177], ["Si", 0.1667, 0.8333, 0.2177], ["Si", 0.0, 0.0, 0.2177], ["Si", 0.1667, 0.3333, 0.2177], ["Si", 0.3333, 0.6667, 0.2177], ["Si", 0.3333, 0.1667, 0.2177], ["Si", 0.5, 0.5, 0.2177], ["Si", 0.6667, 0.8333, 0.2177], ["Si", 0.5, 1.0, 0.2177], ["Si", 0.6667, 0.3333, 0.2177], ["Si", 0.8333, 0.6667, 0.2177], ["Si", 0.8333, 0.1667, 0.2177], ["C", 0.1667, 0.6667, 0.2313], ["C", 0.3333, 0.0, 0.2313], ["C", 0.1667, 0.1667, 0.2313], ["C", 0.3333, 0.5, 0.2313], ["C", 0.5, 0.8333, 0.2313], ["C", 0.5, 0.3333, 0.2313], ["C", 0.6667, 0.6667, 0.2313], ["C", 0.8333, 0.0, 0.2313], ["C", 0.6667, 0.1667, 0.2313], ["C", 0.8333, 0.5, 0.2313], ["C", 0.0, 0.8333, 0.2313], ["C", 0.0, 0.3333, 0.2313], ["H", 0.1667, 0.6667, 0.2545], ["H", 0.3333, 0.0, 0.2545], ["H", 0.1667, 0.1667, 0.2545], ["H", 0.3333, 0.5, 0.2545], ["H", 0.5, 0.8333, 0.2545], ["H", 0.5, 0.3333, 0.2545], ["H", 0.6667, 0.6667, 0.2545], ["H", 0.8333, 0.0, 0.2545], ["H", 0.6667, 0.1667, 0.2545], ["H", 0.8333, 0.5, 0.2545], ["H", 0.0, 0.8333, 0.2545], ["H", 0.0, 0.3333, 0.2545], ["O", 0.6049, 0.8048, 0.8284], ["O", 0.2948, 0.2508, 0.7369], ["La", 0.0471, 0.8416, 0.779], ["O", 0.8096, 0.1874, 0.965], ["La", 0.5605, 0.3646, 0.8689], ["O", 0.8155, 0.8165, 0.7754], ["O", 0.6705, 0.8382, 0.9614], ["O", 0.4584, 0.4667, 0.8986], ["O", 0.841, 0.5736, 0.7877], ["O", 0.8139, 0.8089, 0.6829], ["O", 0.4305, 0.4135, 0.8317], ["O", 0.7582, 0.3642, 0.739], ["La", 0.5946, 0.6281, 0.6656], ["O", 0.5156, 0.0282, 0.6272], ["O", 0.8565, 0.6767, 0.9642], ["La", 0.3358, 0.1766, 0.6947], ["O", 0.2718, 0.9211, 0.7071], ["La", 0.9739, 0.4378, 0.7663], ["O", 0.9526, 0.278, 0.6839], ["B", 0.1763, 0.6041, 0.8728], ["O", 0.1342, 0.673, 0.7893], ["O", 0.7406, 0.6016, 0.8475], ["La", 0.4869, 0.8428, 0.9306], ["O", 0.3248, 0.6611, 0.6279], ["O", 0.0453, 0.7412, 0.7297], ["O", 0.2097, 0.5898, 0.8445], ["O", 0.7776, 0.5188, 0.6804], ["O", 0.8321, 0.1749, 0.6273], ["O", 0.9938, 0.4965, 0.6298], ["La", 0.1716, 0.4868, 0.6641], ["O", 0.3283, 0.6569, 0.9621], ["O", 0.4379, 0.9906, 0.8286], ["O", 0.4205, 0.5802, 0.7825], ["La", 0.198, 0.0524, 0.9311], ["O", 0.6738, 0.3832, 0.9677], ["B", 0.157, 0.782, 0.7101], ["O", 0.733, 0.4648, 0.9076], ["O", 0.1979, 0.3361, 0.6261], ["O", 0.8766, 0.0554, 0.8482], ["La", 0.4044, 0.6362, 0.7331], ["La", 0.6441, 0.621, 0.8021], ["O", 0.3599, 0.1831, 0.9649], ["La", 0.8563, 0.0377, 0.7947], ["La", 0.9422, 0.5715, 0.8326], ["O", 0.0467, 0.3106, 0.8058], ["La", 0.0525, 0.19, 0.727], ["O", 0.0385, 0.8684, 0.9004], ["O", 0.4143, 0.6852, 0.6839], ["O", 0.2052, 0.5305, 0.8936], ["O", 0.4172, 0.8314, 0.8808], ["La", 0.3814, 0.779, 0.8002], ["O", 0.4735, 0.4921, 0.9644], ["La", 0.8692, 0.8437, 0.8668], ["O", 0.1205, 0.2855, 0.9665], ["La", 0.6617, 0.6098, 0.9336], ["O", 0.5628, 0.5706, 0.7181], ["La", 0.8842, 0.0766, 0.9353], ["O", 0.1828, 0.8393, 0.6289], ["O", 0.002, 0.9828, 0.6272], ["O", 0.1435, 0.6839, 0.6884], ["O", 0.0065, 0.4955, 0.9643], ["O", 0.0875, 0.2069, 0.9047], ["La", 0.457, 0.6308, 0.8652], ["O", 0.5739, 0.1242, 0.6898], ["O", 0.1606, 0.4341, 0.7426], ["La", 0.6168, 0.1152, 0.7374], ["O", 0.0918, 0.6639, 0.8784], ["O", 0.6602, 0.7808, 0.8966], ["O", 0.0426, 0.836, 0.8321], ["O", 0.4994, 0.0075, 0.9637], ["O", 0.8054, 0.649, 0.6265], ["La", 0.7665, 0.3111, 0.6617], ["O", 0.3381, 0.2089, 0.6286], ["La", 0.0284, 0.2954, 0.8583], ["La", 0.6385, 0.0296, 0.8595], ["O", 0.8391, 0.1559, 0.7542], ["O", 0.007, 0.9942, 0.9642], ["O", 0.1701, 0.8417, 0.9616], ["O", 0.0735, 0.0835, 0.7774], ["La", 0.2627, 0.3296, 0.7883], ["O", 0.6656, 0.8343, 0.6296], ["O", 0.6845, 0.0705, 0.9086], ["O", 0.8219, 0.3109, 0.852], ["La", 0.7722, 0.5821, 0.7277], ["O", 0.3437, 0.372, 0.6675], ["O", 0.4687, 0.4712, 0.6246], ["B", 0.3363, 0.3421, 0.6375], ["La", 0.8816, 0.0325, 0.6608], ["La", 0.6184, 0.224, 0.9343], ["O", 0.4108, 0.1291, 0.8936], ["La", 0.3931, 0.8739, 0.6632], ["O", 0.4853, 0.8732, 0.7563], ["La", 0.978, 0.7535, 0.6606], ["La", 0.2644, 0.4298, 0.9334], ["O", 0.096, 0.0814, 0.6892], ["La", 0.2604, 0.9212, 0.8637], ["La", 0.0043, 0.6398, 0.9309]]}, "structure_after_r2scan": {"lattice_angstrom": [[9.228, 5.328, 0.0], [-9.228, 5.328, 0.0], [0.0, 0.0, 46.264]], "sites_fractional": [["Si", 0.0017, 0.4987, 0.595], ["Si", 0.1721, 0.8335, 0.5935], ["Si", 0.0014, 0.9939, 0.5924], ["Si", 0.1701, 0.3314, 0.5913], ["Si", 0.3314, 0.6642, 0.5936], ["Si", 0.3317, 0.1672, 0.5932], ["Si", 0.4962, 0.4979, 0.5897], ["Si", 0.6652, 0.834, 0.595], ["Si", 0.5028, 0.0061, 0.5934], ["Si", 0.6673, 0.3329, 0.5836], ["Si", 0.8258, 0.6632, 0.5916], ["Si", 0.838, 0.1658, 0.593], ["C", 0.1658, 0.6646, 0.5796], ["C", 0.335, 0.0032, 0.5796], ["C", 0.1662, 0.1636, 0.5784], ["C", 0.3321, 0.4999, 0.5776], ["C", 0.4993, 0.8351, 0.5804], ["C", 0.499, 0.3311, 0.5776], ["C", 0.6625, 0.6669, 0.5786], ["C", 0.8339, 0.9976, 0.5796], ["C", 0.671, 0.167, 0.5783], ["C", 0.8356, 0.5, 0.5788], ["C", 1.0, 0.8276, 0.5791], ["C", 0.0028, 0.3338, 0.5798], ["Si", 0.1664, 0.6659, 0.5387], ["Si", 0.3328, 0.0001, 0.5385], ["Si", 0.1661, 0.1654, 0.538], ["Si", 0.3328, 0.5009, 0.5376], ["Si", 0.4995, 0.8332, 0.5391], ["Si", 0.499, 0.3324, 0.5367], ["Si", 0.6657, 0.6679, 0.538], ["Si", 0.8334, 0.9993, 0.5387], ["Si", 0.6674, 0.1659, 0.537], ["Si", 0.8349, 0.5006, 0.5372], ["Si", 0.0002, 0.8324, 0.5384], ["Si", 0.0013, 0.3338, 0.5386], ["C", 0.1667, 0.5, 0.5244], ["C", 0.3333, 0.8333, 0.5244], ["C", 0.1667, 1.0, 0.5244], ["C", 0.3333, 0.3333, 0.5244], ["C", 0.5, 0.6667, 0.5244], ["C", 0.5, 0.1667, 0.5244], ["C", 0.6667, 0.5, 0.5244], ["C", 0.8333, 0.8333, 0.5244], ["C", 0.6667, 1.0, 0.5244], ["C", 0.8333, 0.3333, 0.5244], ["C", 0.0, 0.6667, 0.5244], ["C", 0.0, 0.1667, 0.5244], ["Si", 0.1667, 0.5, 0.4835], ["Si", 0.3333, 0.8333, 0.4835], ["Si", 0.1667, 1.0, 0.4835], ["Si", 0.3333, 0.3333, 0.4835], ["Si", 0.5, 0.6667, 0.4835], ["Si", 0.5, 0.1667, 0.4835], ["Si", 0.6667, 0.5, 0.4835], ["Si", 0.8333, 0.8333, 0.4835], ["Si", 0.6667, 1.0, 0.4835], ["Si", 0.8333, 0.3333, 0.4835], ["Si", 0.0, 0.6667, 0.4835], ["Si", 0.0, 0.1667, 0.4835], ["C", 0.1667, 0.6667, 0.4699], ["C", 0.3333, 0.0, 0.4699], ["C", 0.1667, 0.1667, 0.4699], ["C", 0.3333, 0.5, 0.4699], ["C", 0.5, 0.8333, 0.4699], ["C", 0.5, 0.3333, 0.4699], ["C", 0.6667, 0.6667, 0.4699], ["C", 0.8333, 0.0, 0.4699], ["C", 0.6667, 0.1667, 0.4699], ["C", 0.8333, 0.5, 0.4699], ["C", 0.0, 0.8333, 0.4699], ["C", 0.0, 0.3333, 0.4699], ["Si", 0.1667, 0.6667, 0.4291], ["Si", 0.3333, 0.0, 0.4291], ["Si", 0.1667, 0.1667, 0.4291], ["Si", 0.3333, 0.5, 0.4291], ["Si", 0.5, 0.8333, 0.4291], ["Si", 0.5, 0.3333, 0.4291], ["Si", 0.6667, 0.6667, 0.4291], ["Si", 0.8333, 0.0, 0.4291], ["Si", 0.6667, 0.1667, 0.4291], ["Si", 0.8333, 0.5, 0.4291], ["Si", 0.0, 0.8333, 0.4291], ["Si", 0.0, 0.3333, 0.4291], ["C", 1.0, 0.5, 0.4156], ["C", 0.1667, 0.8333, 0.4156], ["C", 0.0, 0.0, 0.4156], ["C", 0.1667, 0.3333, 0.4156], ["C", 0.3333, 0.6667, 0.4156], ["C", 0.3333, 0.1667, 0.4156], ["C", 0.5, 0.5, 0.4156], ["C", 0.6667, 0.8333, 0.4156], ["C", 0.5, 1.0, 0.4156], ["C", 0.6667, 0.3333, 0.4156], ["C", 0.8333, 0.6667, 0.4156], ["C", 0.8333, 0.1667, 0.4156], ["Si", 1.0, 0.5, 0.3747], ["Si", 0.1667, 0.8333, 0.3747], ["Si", 0.0, 0.0, 0.3747], ["Si", 0.1667, 0.3333, 0.3747], ["Si", 0.3333, 0.6667, 0.3747], ["Si", 0.3333, 0.1667, 0.3747], ["Si", 0.5, 0.5, 0.3747], ["Si", 0.6667, 0.8333, 0.3747], ["Si", 0.5, 1.0, 0.3747], ["Si", 0.6667, 0.3333, 0.3747], ["Si", 0.8333, 0.6667, 0.3747], ["Si", 0.8333, 0.1667, 0.3747], ["C", 0.1667, 0.6667, 0.361], ["C", 0.3333, 0.0, 0.361], ["C", 0.1667, 0.1667, 0.361], ["C", 0.3333, 0.5, 0.361], ["C", 0.5, 0.8333, 0.361], ["C", 0.5, 0.3333, 0.361], ["C", 0.6667, 0.6667, 0.361], ["C", 0.8333, 0.0, 0.361], ["C", 0.6667, 0.1667, 0.361], ["C", 0.8333, 0.5, 0.361], ["C", 0.0, 0.8333, 0.361], ["C", 0.0, 0.3333, 0.361], ["H", 0.1667, 0.6667, 0.3379], ["H", 0.3333, 0.0, 0.3379], ["H", 0.1667, 0.1667, 0.3379], ["H", 0.3333, 0.5, 0.3379], ["H", 0.5, 0.8333, 0.3379], ["H", 0.5, 0.3333, 0.3379], ["H", 0.6667, 0.6667, 0.3379], ["H", 0.8333, 0.0, 0.3379], ["H", 0.6667, 0.1667, 0.3379], ["H", 0.8333, 0.5, 0.3379], ["H", 0.0, 0.8333, 0.3379], ["H", 0.0, 0.3333, 0.3379], ["Si", 0.9935, 0.4914, 0.9998], ["Si", 0.1698, 0.8341, 0.9989], ["Si", 0.0088, 0.9985, 0.0011], ["Si", 0.1551, 0.3237, 0.0018], ["Si", 0.3277, 0.6608, 0.9973], ["Si", 0.3344, 0.1764, 0.0008], ["Si", 0.4976, 0.5008, 0.001], ["Si", 0.6717, 0.8326, 0.9986], ["Si", 0.5008, 0.0073, 0.9982], ["Si", 0.6643, 0.3417, 0.0014], ["Si", 0.8434, 0.6686, 0.0007], ["Si", 0.8326, 0.1655, 0.001], ["C", 0.1644, 0.6638, 0.0119], ["C", 0.3343, 0.0041, 0.0123], ["C", 0.1667, 0.166, 0.0153], ["C", 0.3279, 0.4971, 0.013], ["C", 0.5, 0.8338, 0.0103], ["C", 0.4988, 0.337, 0.0152], ["C", 0.6702, 0.6669, 0.0128], ["C", 0.8365, 0.9987, 0.0129], ["C", 0.6662, 0.1701, 0.013], ["C", 0.8346, 0.5006, 0.0147], ["C", 0.0054, 0.8332, 0.0145], ["C", 0.9953, 0.3306, 0.0151], ["Si", 0.1661, 0.6659, 0.0535], ["Si", 0.3334, 0.0007, 0.0538], ["Si", 0.1667, 0.1664, 0.0551], ["Si", 0.3319, 0.4994, 0.0541], ["Si", 0.4998, 0.8333, 0.0531], ["Si", 0.4996, 0.334, 0.0551], ["Si", 0.6677, 0.6668, 0.0541], ["Si", 0.8342, 0.9996, 0.0541], ["Si", 0.6662, 0.1672, 0.0541], ["Si", 0.8339, 0.5002, 0.0548], ["Si", 0.0013, 0.8331, 0.0547], ["Si", 0.999, 0.333, 0.055], ["C", 0.1667, 0.5, 0.0679], ["C", 0.3333, 0.8333, 0.0679], ["C", 0.1667, 1.0, 0.0679], ["C", 0.3333, 0.3333, 0.0679], ["C", 0.5, 0.6667, 0.0679], ["C", 0.5, 0.1667, 0.0679], ["C", 0.6667, 0.5, 0.0679], ["C", 0.8333, 0.8333, 0.0679], ["C", 0.6667, 1.0, 0.0679], ["C", 0.8333, 0.3333, 0.0679], ["C", 0.0, 0.6667, 0.0679], ["C", 0.0, 0.1667, 0.0679], ["Si", 0.1667, 0.5, 0.1088], ["Si", 0.3333, 0.8333, 0.1088], ["Si", 0.1667, 1.0, 0.1088], ["Si", 0.3333, 0.3333, 0.1088], ["Si", 0.5, 0.6667, 0.1088], ["Si", 0.5, 0.1667, 0.1088], ["Si", 0.6667, 0.5, 0.1088], ["Si", 0.8333, 0.8333, 0.1088], ["Si", 0.6667, 1.0, 0.1088], ["Si", 0.8333, 0.3333, 0.1088], ["Si", 0.0, 0.6667, 0.1088], ["Si", 0.0, 0.1667, 0.1088], ["C", 0.1667, 0.6667, 0.1225], ["C", 0.3333, 0.0, 0.1225], ["C", 0.1667, 0.1667, 0.1225], ["C", 0.3333, 0.5, 0.1225], ["C", 0.5, 0.8333, 0.1225], ["C", 0.5, 0.3333, 0.1225], ["C", 0.6667, 0.6667, 0.1225], ["C", 0.8333, 0.0, 0.1225], ["C", 0.6667, 0.1667, 0.1225], ["C", 0.8333, 0.5, 0.1225], ["C", 0.0, 0.8333, 0.1225], ["C", 0.0, 0.3333, 0.1225], ["Si", 0.1667, 0.6667, 0.1633], ["Si", 0.3333, 0.0, 0.1633], ["Si", 0.1667, 0.1667, 0.1633], ["Si", 0.3333, 0.5, 0.1633], ["Si", 0.5, 0.8333, 0.1633], ["Si", 0.5, 0.3333, 0.1633], ["Si", 0.6667, 0.6667, 0.1633], ["Si", 0.8333, 0.0, 0.1633], ["Si", 0.6667, 0.1667, 0.1633], ["Si", 0.8333, 0.5, 0.1633], ["Si", 0.0, 0.8333, 0.1633], ["Si", 0.0, 0.3333, 0.1633], ["C", 1.0, 0.5, 0.1768], ["C", 0.1667, 0.8333, 0.1768], ["C", 0.0, 0.0, 0.1768], ["C", 0.1667, 0.3333, 0.1768], ["C", 0.3333, 0.6667, 0.1768], ["C", 0.3333, 0.1667, 0.1768], ["C", 0.5, 0.5, 0.1768], ["C", 0.6667, 0.8333, 0.1768], ["C", 0.5, 1.0, 0.1768], ["C", 0.6667, 0.3333, 0.1768], ["C", 0.8333, 0.6667, 0.1768], ["C", 0.8333, 0.1667, 0.1768], ["Si", 1.0, 0.5, 0.2177], ["Si", 0.1667, 0.8333, 0.2177], ["Si", 0.0, 0.0, 0.2177], ["Si", 0.1667, 0.3333, 0.2177], ["Si", 0.3333, 0.6667, 0.2177], ["Si", 0.3333, 0.1667, 0.2177], ["Si", 0.5, 0.5, 0.2177], ["Si", 0.6667, 0.8333, 0.2177], ["Si", 0.5, 1.0, 0.2177], ["Si", 0.6667, 0.3333, 0.2177], ["Si", 0.8333, 0.6667, 0.2177], ["Si", 0.8333, 0.1667, 0.2177], ["C", 0.1667, 0.6667, 0.2313], ["C", 0.3333, 0.0, 0.2313], ["C", 0.1667, 0.1667, 0.2313], ["C", 0.3333, 0.5, 0.2313], ["C", 0.5, 0.8333, 0.2313], ["C", 0.5, 0.3333, 0.2313], ["C", 0.6667, 0.6667, 0.2313], ["C", 0.8333, 0.0, 0.2313], ["C", 0.6667, 0.1667, 0.2313], ["C", 0.8333, 0.5, 0.2313], ["C", 0.0, 0.8333, 0.2313], ["C", 0.0, 0.3333, 0.2313], ["H", 0.1667, 0.6667, 0.2545], ["H", 0.3333, 0.0, 0.2545], ["H", 0.1667, 0.1667, 0.2545], ["H", 0.3333, 0.5, 0.2545], ["H", 0.5, 0.8333, 0.2545], ["H", 0.5, 0.3333, 0.2545], ["H", 0.6667, 0.6667, 0.2545], ["H", 0.8333, 0.0, 0.2545], ["H", 0.6667, 0.1667, 0.2545], ["H", 0.8333, 0.5, 0.2545], ["H", 0.0, 0.8333, 0.2545], ["H", 0.0, 0.3333, 0.2545], ["O", 0.6302, 0.7701, 0.8304], ["O", 0.318, 0.2482, 0.7363], ["La", 0.0741, 0.8187, 0.7798], ["O", 0.8243, 0.1551, 0.9656], ["La", 0.5951, 0.3422, 0.8705], ["O", 0.8498, 0.8042, 0.7802], ["O", 0.6843, 0.831, 0.9625], ["O", 0.4941, 0.4443, 0.9], ["O", 0.8732, 0.5521, 0.787], ["O", 0.8282, 0.7923, 0.6834], ["O", 0.472, 0.385, 0.833], ["O", 0.7617, 0.3503, 0.736], ["La", 0.6009, 0.6212, 0.664], ["O", 0.5209, 0.0388, 0.6277], ["O", 0.8722, 0.6745, 0.9657], ["La", 0.3449, 0.1648, 0.6935], ["O", 0.2645, 0.9034, 0.705], ["La", 0.9973, 0.4513, 0.7566], ["O", 0.9416, 0.2491, 0.6862], ["B", 0.2059, 0.5777, 0.8744], ["O", 0.1645, 0.6398, 0.7885], ["O", 0.7795, 0.5696, 0.847], ["La", 0.5065, 0.8457, 0.9343], ["O", 0.3241, 0.6532, 0.6287], ["O", 0.0631, 0.7054, 0.7314], ["O", 0.2473, 0.5814, 0.8458], ["O", 0.778, 0.4979, 0.6783], ["O", 0.8376, 0.1671, 0.6279], ["O", 0.9906, 0.4925, 0.6303], ["La", 0.1759, 0.4725, 0.6673], ["O", 0.3211, 0.6503, 0.9613], ["O", 0.4761, 0.9602, 0.8297], ["O", 0.4479, 0.5501, 0.7818], ["La", 0.2528, 0.043, 0.9314], ["O", 0.6563, 0.3648, 0.9668], ["B", 0.1614, 0.7611, 0.7088], ["O", 0.7925, 0.4766, 0.9095], ["O", 0.1982, 0.3313, 0.6268], ["O", 0.9112, 0.0236, 0.8503], ["La", 0.4216, 0.6199, 0.7329], ["La", 0.6771, 0.5965, 0.8031], ["O", 0.3379, 0.2057, 0.9659], ["La", 0.9052, 0.0346, 0.7967], ["La", 0.9833, 0.5402, 0.8314], ["O", 0.1043, 0.2741, 0.8114], ["La", 0.0792, 0.1892, 0.7282], ["O", 0.08, 0.8562, 0.9014], ["O", 0.4268, 0.6817, 0.6845], ["O", 0.2362, 0.4987, 0.8937], ["O", 0.4498, 0.8085, 0.8846], ["La", 0.4132, 0.7495, 0.801], ["O", 0.4914, 0.5092, 0.9657], ["La", 0.9059, 0.8092, 0.8668], ["O", 0.1205, 0.2949, 0.9674], ["La", 0.6833, 0.5926, 0.9351], ["O", 0.5732, 0.5546, 0.7149], ["La", 0.9043, 0.0358, 0.9348], ["O", 0.1908, 0.8395, 0.6285], ["O", 0.0079, 0.9787, 0.6271], ["O", 0.1435, 0.6674, 0.6859], ["O", 0.9732, 0.4657, 0.9646], ["O", 0.1226, 0.1768, 0.9079], ["La", 0.4914, 0.6138, 0.8683], ["O", 0.5811, 0.0912, 0.6903], ["O", 0.1736, 0.4434, 0.727], ["La", 0.6505, 0.0983, 0.7373], ["O", 0.1204, 0.6349, 0.8809], ["O", 0.707, 0.769, 0.8975], ["O", 0.0831, 0.8056, 0.8324], ["O", 0.5045, 0.0241, 0.9621], ["O", 0.7994, 0.6414, 0.626], ["La", 0.7663, 0.2852, 0.6633], ["O", 0.3389, 0.2034, 0.6285], ["La", 0.0707, 0.2642, 0.8614], ["La", 0.676, 0.004, 0.8612], ["O", 0.8762, 0.1658, 0.758], ["O", 0.0322, 0.9928, 0.9662], ["O", 0.1827, 0.8372, 0.963], ["O", 0.1125, 0.0606, 0.7775], ["La", 0.3089, 0.297, 0.7913], ["O", 0.6662, 0.8328, 0.6304], ["O", 0.7152, 0.0567, 0.9094], ["O", 0.8678, 0.2836, 0.8542], ["La", 0.7823, 0.5742, 0.724], ["O", 0.3471, 0.3638, 0.6677], ["O", 0.4685, 0.4649, 0.6244], ["B", 0.3361, 0.3356, 0.6376], ["La", 0.8907, 0.0203, 0.6616], ["La", 0.7259, 0.2561, 0.9359], ["O", 0.435, 0.1048, 0.8916], ["La", 0.3999, 0.8624, 0.6619], ["O", 0.5153, 0.86, 0.7574], ["La", 0.9835, 0.7321, 0.6577], ["La", 0.2873, 0.3959, 0.9354], ["O", 0.1067, 0.0776, 0.6901], ["La", 0.2955, 0.8923, 0.8638], ["La", 0.0394, 0.6408, 0.9317]]}, "definitions": "The barrier for holes is the channel's valence edge less the insulator's, and that for electrons is the insulator's conduction edge less the channel's. By our own rule, the glass's valence edge passes over one filled level for every 20 anions, which in oxides usually puts it 0.2 to 0.7 eV under the highest, and with nitrogen can put it further. Its conduction edge passes over up to as many empty levels that are spread over fewer than ten atoms.", "run_times": ["r²SCAN and HSE06 on the channel's crystal (8 atoms): 8 s on 16 vCPUs (Intel Xeon).", "melt, quench and vibrations of the glass with PET-MAD, 6 runs (95 atoms): 831 to 1,087 s each on 4 vCPUs (Intel Xeon).", "r²SCAN relaxation of the glass in the DFT code, 6 runs (95 atoms): 222 to 723 s each on 16 vCPUs (AMD EPYC, Intel Xeon).", "levels of the glass in the DFT code, once with HSE06 and twice with dielectric-dependent PBE0, 6 runs (95 atoms): 248 to 465 s each on 16 vCPUs (AMD EPYC, Intel Xeon).", "melt and quench of the insulator on the channel with PET-MAD, 10 runs (265 atoms): 661 to 1,775 s each on 16 vCPUs (AMD EPYC, Intel Xeon).", "r²SCAN relaxation of the stack in the DFT code, 10 runs (361 atoms): 255 to 713 s each on 16 vCPUs (AMD EPYC, Intel Xeon)."]}